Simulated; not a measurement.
{"material": "amorphous Al₇₅W₂₅", "nominal_atomic_percent": {"Al": 75, "W": 25}, "how_its_cells_were_made": "The learned potential PET-MAD-S 1.6 cooled 6 melts of about 100 atoms (starting temperature 2400 to 2700 K) at 28 to 91 K/ps, with its pressure corrected to DFT's, to 45% of their starting temperature, and then to 300 K in a few ps. VASP, in r²SCAN at one k-point, without spin, then relaxed each glass's atoms and volume at 0 K. So fast a quench leaves more disorder than a real glass has, and the composition may really crystallise or unmix.", "cell": "Number 2 of 5. One cell's values scatter about the glass's.", "atoms_in_the_cell": {"Al": 76, "W": 25}, "structure": {"method": "A learned potential's quench, relaxed in r²SCAN by VASP.", "cubic_cell_side_angstrom": 11.721, "positions_angstrom": {"Al": [[6.31, 0.56, 4.5], [4.37, 9.32, 11.15], [9.11, 8.66, 9.92], [2.17, 8.44, 10.03], [10.36, 2.0, 7.68], [3.21, 5.6, 7.82], [0.28, 10.17, 9.68], [11.1, 4.82, 0.4], [7.38, 4.46, 1.64], [8.21, 8.31, 5.49], [1.61, 1.51, 6.55], [7.66, 1.63, 8.39], [2.63, 8.15, 7.44], [3.28, 1.95, 10.06], [7.18, 10.66, 9.19], [9.08, 9.91, 7.44], [9.74, 11.46, 9.69], [9.5, 5.15, 5.38], [0.28, 0.31, 0.03], [5.26, 0.6, 7.35], [5.77, 4.97, 8.45], [0.88, 5.8, 3.05], [8.09, 6.17, 9.29], [8.05, 6.99, 2.63], [1.6, 10.0, 0.84], [9.06, 0.15, 3.46], [6.11, 5.64, 11.3], [10.01, 9.47, 2.68], [8.36, 3.87, 10.68], [1.24, 7.38, 0.77], [10.9, 4.56, 9.51], [8.76, 2.68, 4.27], [5.72, 3.25, 3.56], [11.05, 1.01, 5.0], [0.82, 1.03, 9.14], [6.65, 10.65, 0.37], [3.76, 6.72, 0.19], [2.27, 1.7, 1.25], [3.42, 8.22, 2.44], [1.15, 10.63, 5.23], [4.56, 3.44, 1.09], [4.03, 2.28, 5.31], [11.41, 4.32, 6.83], [10.59, 7.1, 1.72], [5.17, 0.12, 10.08], [9.41, 11.45, 0.79], [6.41, 1.48, 1.48], [11.6, 2.55, 1.88], [1.17, 7.23, 5.5], [2.16, 4.52, 0.92], [11.16, 7.17, 10.43], [3.3, 6.33, 4.52], [8.63, 0.47, 6.1], [1.61, 3.69, 8.54], [5.01, 10.28, 3.13], [2.33, 10.92, 7.77], [4.11, 3.12, 7.76], [10.51, 7.36, 4.32], [2.51, 10.88, 3.1], [6.68, 8.13, 10.56], [8.75, 4.05, 7.82], [8.4, 8.79, 0.79], [5.7, 7.7, 4.13], [5.91, 9.82, 5.92], [11.72, 8.84, 7.36], [4.99, 7.33, 6.72], [8.96, 2.32, 1.6], [7.49, 9.68, 3.34], [6.79, 3.0, 6.24], [11.69, 3.63, 4.3], [4.04, 11.51, 0.87], [9.82, 6.94, 7.35], [7.26, 5.13, 4.24], [10.24, 2.11, 10.82], [4.97, 5.69, 2.52], [5.89, 2.79, 10.43]], "W": [[8.67, 6.29, 0.05], [2.64, 11.23, 10.47], [2.15, 4.2, 5.83], [5.91, 8.21, 1.41], [7.77, 1.12, 10.99], [7.18, 8.31, 7.95], [0.81, 8.68, 3.12], [1.62, 5.77, 10.41], [3.92, 4.44, 10.27], [9.78, 4.8, 2.79], [11.26, 11.35, 7.32], [2.98, 3.9, 3.34], [10.33, 10.07, 5.15], [10.8, 9.34, 0.2], [4.65, 9.62, 8.39], [11.66, 11.49, 2.67], [4.26, 1.26, 2.89], [3.74, 11.43, 5.43], [5.0, 4.79, 5.73], [0.65, 6.41, 8.05], [1.67, 1.56, 3.93], [0.97, 2.87, 10.96], [4.49, 7.22, 9.43], [3.37, 8.92, 5.04], [7.35, 5.99, 6.71]]}}, "density": {"method": "The volume that VASP's r²SCAN gave after the learned potential's quench.", "known_error": "Against 31 measured amorphous metals it was 3% high on average, and its root-mean-square error in a change was 9%.", "g_per_cm3": 6.85}, "resistivity": {"method": "Calculated by the Kubo–Greenwood formula, in r²SCAN without spin, by our plane-wave PAW DFT code, at 500 eV on a shifted 3×3×3 mesh. The formula's delta function is broadened to a half-width of 0.1 eV at 1/e of its height. The conductivity is averaged over the axes. The structure is VASP's relaxed one, with no thermal motion, so the temperature enters only by the Fermi function. Spin–orbit coupling, localisation beyond the cell, and a real sample's impurities, voids and surfaces are left out.", "known_error": "It narrowly missed our bar on 93 measured amorphous metals with under 40% of Mn, Fe and Co. It was about 10% low on average, and the root-mean-square error of the logarithm was 26% (32% among films), against 53% for one constant. By a split made afterwards, the 71 that are based on transition metals give 21% against 28%, with 83% of clearly different pairs in the right order, where our bar is 85%. All ten that measure over 300 µΩ cm came out at 0.4 to 0.7 of that. Only one of the 93 held nitrogen, and none was a boride or phosphide of an early transition metal.", "cautions": ["Some of these results are doubtful; see the notes after them."], "at_300_k_microohm_cm": 216.0, "at_other_broadenings_microohm_cm": {"0.05 eV": 244.0, "0.2 eV": 217.0, "0.4 eV": 211.0}, "notes_on_the_results": {"cautions": ["In this cell, Bragg reflections are stronger than in most of our glasses, and such partial order can lower the resistivity.", "The ten checked alloys that were calculated at over 200 µΩ cm came out at 0.5 to 1.4 of their measured values, and mostly too low."]}}, "density_of_states": {"method": "Our sums over the same levels, in r²SCAN without spin, by our plane-wave PAW DFT code, each broadened by exp(−x²/s²) with s = 0.15 eV, and counting both spins.", "known_error": "It wasn't checked against measurements. A measured Sommerfeld coefficient is larger than the bare one, by the electrons' coupling to vibrations and spins.", "at_the_fermi_level_per_ev_and_atom": 0.39}, "run_times": ["r²SCAN ground state and Kubo–Greenwood sums in our DFT code (101 atoms): 88 s on 16 vCPUs (AMD EPYC)."]}